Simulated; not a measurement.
{"formula": "Ca2RhPt3As4", "space_group": "P-4m2", "property": "orbital make-up of the electronic states", "method": {"name": "r²SCAN, with Löwdin's projections of the states", "program": "our DFT code", "known_error": "In our tests on 61 crystals, our DFT code and VASP agreed within 0.05 eV on a centre and 1 point on a share nine times in ten, but another choice of orbitals often changes a share by 10 to 60% of itself, and typically moves a centre by 0.1 eV, or by 0.3 for an early metal's d and 0.7 for a metal's p."}, "notes": ["Our DFT code projects the states on free atoms' orbitals, made orthogonal by Löwdin's method, and our own script averages over energy, so counts and shares are approximate.", "A shell's centre is the mean energy of the middle 80% of its filled states, over all its element's atoms, and its marks are the means around their 10% and 90% points. Its count includes its share of the bonds, so a formally empty shell has one too.", "Energies are from the Fermi level, and states are counted down to −12 eV, or −17 for As 4s and As 4p. A shell may have gaps between its marks, so its centre is a mean and needn't be a level. Weight in a distant band can pull a mark far out, and the centre too.", "Densities of states are of both spins, and are converged to about 5%, except beside narrow peaks and in dips. Those at the Fermi level are averaged over about 0.1 eV, so beside a steep edge they take in its tail.", "The rest of the states lies in shells that aren't named, such as most elements' outer s, or in no orbital, as between the atoms. Most metals' empty p shells aren't projected on, so their neighbours' counts and shares take in part of that weight.", "The empty d shell of Ca is projected on for the shares, and not for the counts.", "The d shell of Ca is wide enough to take in part of the neighbours' states, so its weight at the Fermi level can be too high.", "These states are calculated without spin–orbit coupling, which would split Pt 5d."], "values": {"filled_shells": {"Rh 4d": {"electrons_per_atom": 8.4, "centre_eV": -2.51, "lower_mark_eV": -4.8, "upper_mark_eV": -0.6}, "Pt 5d": {"electrons_per_atom": 8.9, "centre_eV": -3.97, "lower_mark_eV": -6.0, "upper_mark_eV": -1.7}, "As 4s": {"electrons_per_atom": 1.7, "centre_eV": -11.82, "lower_mark_eV": -13.4, "upper_mark_eV": -4.3}, "As 4p": {"electrons_per_atom": 3.7, "centre_eV": -4.47, "lower_mark_eV": -6.9, "upper_mark_eV": -0.8}}, "states_at_the_fermi_level_per_eV_per_atom": 0.61, "mean_states_per_eV_per_atom_in_ranges_from_the_fermi_level": {"−1.5 to 0 eV": 0.5, "−0.3 to 0 eV": 0.74, "0 to 0.3 eV": 0.52, "0 to 1.5 eV": 0.38}, "shares_at_the_fermi_level_percent": {"As 4p": 31, "Rh 4d": 24, "Pt 5d": 22, "Ca 3d": 10, "As 4s": 5, "the rest": 9}, "states_at_the_fermi_level_per_eV_per_atom_of_its_element": {"Ca 3d": 0.31, "Rh 4d": 1.46, "Pt 5d": 0.45, "As 4s": 0.071, "As 4p": 0.48}}, "structure": {"cell": {"a": 4.346, "c": 10.015}, "sites": [["Ca", "2g", 0, 0.5, 0.2506], ["Rh", "1a", 0, 0, 0], ["Pt", "1b", 0.5, 0.5, 0], ["Pt", "2g", 0, 0.5, 0.6278], ["As", "1c", 0.5, 0.5, 0.5], ["As", "1d", 0, 0, 0.5], ["As", "2g", 0, 0.5, 0.8706]], "relaxed_in": "r²SCAN", "starting_structure": "a calculated one from the Alexandria database"}, "ground_state": {"method": "r²SCAN", "program": "our DFT code", "energy_above_hull_meV_per_atom": 125, "magnetic_order": "none"}, "notes_on_the_results": {"notes": ["Within 1.5 eV of the Fermi level the density of states, per eV and atom and averaged over about 0.1 eV, is highest (0.78) at −0.20 eV. It stays above half of that from −0.47 to +0.28 eV. Within 1.5 eV of the Fermi level it is lowest (0.28) at +0.50 eV."]}, "run_times": {"this_property": ["Our DFT code, r²SCAN single point with density of states, 2 runs (10 atoms, 256 k-points, 1,575-point k-mesh for the density of states): 21 to 31 s each on 16 vCPUs (AMD EPYC).", "Of these, the runs added for the analysis of the shells (methods run: r²SCAN) used 5.6 vCPU-minutes.", "Of these, the runs added for the analysis of the Fermi level (methods run: r²SCAN) used 8.3 vCPU-minutes.", "A calculation may also rest on runs that weren't added for it."]}}